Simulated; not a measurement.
{"formula": "MgIn3", "space_group": "Pm-3m", "property": "surface energy and work function", "of": {"face": "(1 1 0)", "termination": "half a plane of MgIn, with 2 In at 1.63 Å beneath it as cut"}, "method": {"name": "r²SCAN on a slab", "program": "dft", "known_error": "In our r²SCAN tests, work functions were 0.2 eV too low on average and up to 0.7 (37 faces of 16 crystals), and five elements' mean surface energies within 21% of measurement; compounds' are untested."}, "notes": ["The surface stress is rough: in our test on one face of a metal, it went from 0.8 to 1.9 N/m with the mesh and the thickness.", "The cut leaves half of one plane on each side, and a face that ends in a whole plane can have very different values.", "The cut breaks 20.1 In–In (3.25 Å) and 20.1 Mg–In (3.25 Å) bonds per nm², for the two new faces together.", "The slab is bare and stoichiometric. A learned potential (PET-OMat) chose its cut and starting positions, from which r²SCAN relaxed it. A reconstruction may have been missed, and no other thickness was tried."], "structure": {"cell": {"a": 4.598}, "sites": [["Mg", "1a", 0, 0, 0], ["In", "3c", 0, 0.5, 0.5]], "relaxed_in": "r²SCAN", "starting_structure": "a calculated one from the Materials Project", "slab": {"atoms": 40, "thickness_A": 16.3, "surface_cell": {"a": 6.5, "b": 9.2, "gamma": 90.0}}}, "values": {"surface_energy_J_per_m2": 0.47, "work_function_eV": 3.83, "tensile_surface_stress_averaged_over_directions_N_per_m": 0.5, "outer_atoms_move_out_from_slab_middle_A": {"Mg": -0.48, "In": -0.18}}, "ground_state": {"method": "r²SCAN", "program": "dft", "energy_above_hull_meV_per_atom": 15, "magnetic_order": "none"}, "notes_on_the_results": {"notes": ["Another cut of this face gives 0.49 J/m², as the mean of its two sides.", "Another cut of this face gives 0.47 J/m²."]}, "run_times": {"this_property": ["The learned potential PET-OMat, first guess at the structure, which DFT may not use (4 atoms): 7 s on 4 vCPUs (Intel Xeon).", "The learned potential PET-OMat, screening and relaxations of candidate slabs, 3 runs (at most 112 atoms): from 20 s (1 face) to 92 s (9 faces) on 16 vCPUs, summing to 2.4 min.", "r²SCAN relaxation in a fixed cell, 5 runs (cell with vacuum): from 15 s (12 atoms, 64 k-points, 4 steps) to 58 s (40 atoms, 24 k-points, 6 steps) on 16 vCPUs (AMD EPYC), summing to 3.0 min.", "r²SCAN single point, 4 runs (cell with vacuum): from 19 s (24 atoms, 81 k-points) to 87 s (40 atoms, 54 k-points) on 16 vCPUs (AMD EPYC), summing to 3.5 min.", "r²SCAN single point, 5 runs: from 11 s (4 atoms, 2,160 k-points) to 44 s (8 atoms, 1,080 k-points) on 4 vCPUs (AMD EPYC), summing to 2.0 min.", "Together these used 2.5 vCPU-hours.", "These runs were for 5 cuts of its faces together."]}}